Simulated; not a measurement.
{"title": "Selective deposition: a molecule's loss from a full layer of SiMe₃(NHSiMe₃) [hexamethyldisilazane] on amorphous HfO₂ with 6.7 OH per nm², by H₂O [water]", "notation": "A star marks what is bound to the surface. Where an atom or a bond is called the face's, it may be the layer's.", "scope": "Only a few sorts of loss were searched, and “the by-product” is whatever leaves the layer. No other isomer of what leaves was searched.", "series": [{"series": "Selective deposition: a molecule's loss from a layer of SiMe₃(NHSiMe₃) [hexamethyldisilazane] on each surface, by H₂O [water]", "what_changes": "the surface"}, {"series": "Selective deposition: a molecule's loss from a layer of each inhibitor on amorphous HfO₂ with 6.7 OH per nm², by H₂O [water]", "what_changes": "the inhibitor"}, {"series": "Selective deposition: a molecule's loss from a layer of SiMe₃(NHSiMe₃) [hexamethyldisilazane] on amorphous HfO₂ with 6.7 OH per nm², by each co-reactant", "what_changes": "the co-reactant"}], "method": {"slab": "The slab was cut from a glass that the learned potential PET-MAD-S 1.6 quenched from the melt, and that r²SCAN+rVV10 relaxed to zero stress. Its lower part is held, and carries three split water molecules. That potential placed the water, and annealed the slab, and r²SCAN+rVV10 then chose among several forms. It carries a layer of SiC₃H₉ from SiMe₃(NHSiMe₃), held by Si–O bonds, in place of some of the face's H (SiMe₃(NHSiMe₃) + H* → SiC₃H₉* + SiC₃H₁₁N), with 3 in the cell, or 2.5 per nm². Learned potentials proposed that packing, and it's full by our own criterion. For each sort of loss up to three molecules were tried, from the half that the potential finds better held (or the nearest pairs, for a disulfide), and the easiest is given. A weaker one may go sooner, and the last ones later. For this record DFT relaxed all but the 49 held atoms of the slab's 141 (Hf₂₈Si₃C₉H₃₈O₆₃), in a periodic cell of 11.05 by 10.82 Å at 92° (1.19 nm²) that is 32.5 Å high.", "dft": "Plane-wave PAW DFT, with a cutoff of 540 eV (around which the plane waves fade out), the Γ point alone, Gaussian smearing of 0.01 eV and a dipole correction. Each gas is one molecule in a box, at the same cutoff. Structures were converged on r²SCAN+rVV10's own forces, to 0.03 eV/Å unless a doubt says otherwise, by our optimiser, in which a learned potential only chooses the next point. Each energy is then a single point with a search for lower electronic states, magnetic ones included. The values in HSE06-D3(BJ), optB88-vdW, rev-vdW-DF2 and ωB97M-V are such single points on r²SCAN+rVV10's structures, and not those methods' own minima or saddles.", "search_for_poses": "The bound state is the lowest unreacted one that the searches for reactions met, so only places near the reacting sites were tried.", "search_for_reactions": "The sorts of reaction were chosen by rule, from the molecule's groups and the face's sites. Each was searched with the potential PET-MAD (PET-MAD-S 1.6, learned from r²SCAN without spin), with D3(BJ) added, from many docked starts at a few sites of each kind, by climbing from half-made bonds and by driving them. DFT followed the likeliest paths of the likeliest sorts, going by their tops and by how firmly their products are held. A product is its own path's, and a lower one may lie at another site. A saddle has a negative curvature in DFT, and was followed down on both sides. No barrier was searched for between the gas, the bound state and a path's own start. A lower path, or another reaction altogether, may exist.", "warnings": "The optimiser's points go through the program's interface for dynamics, which can warn of a trajectory's energy whenever the search jumps to an unrelated structure. A real change of electronic state at a given structure shows against its single point, and is then listed as a doubt.", "states": "All of these are r²SCAN+rVV10's, unless a key names another method. An atom's number is its place in the cell, and a bonded neighbour is any atom within about 1.3 times the sum of the covalent radii, which at a saddle can be a mere contact. Energies count from the surface before the step, with any arriving gas far away. An imaginary wavenumber is from DFT's curvature along a direction that the optimiser's model gave, so its size is a lower limit. A slab's gap and edges are those of the whole thin slab at its k-points, surface states and underside included, so they aren't the material's own. Where a molecule has no bound empty level, its LUMO is a state of its box. The dipole is the whole cell's, and is positive where its positive end is on top. Lists of vibrations hold the other atoms still, and so can give a smaller imaginary one. Positions are those of the molecule and the atoms that hold it, with the vacuum along +z."}, "known_errors": ["This method's transition states missed our check against measurements: r²SCAN+rVV10 put 18 of 19, mostly of small molecules on silicon and metals, lower against the gas than experiments do, and was off by 0.38 eV on average (76% of their mean size, or 3.7 decades in a rate at 250 °C), and rev-vdW-DF2 by 0.30 eV (59%). A second check judged r²SCAN+rVV10's mean errors by pass marks that we fixed beforehand. Its measurements are mostly of small molecules, and its desorptions mostly of weakly bound ones, near 200 K. The 55 free-energy barriers to desorption from metals were 22% off, mostly too high, which passes, but is no better than guessing one value for all (rev-vdW-DF2 was 30% off, mostly too low, and misses). Without Au and Ag r²SCAN+rVV10's error is 32%, which would miss. The 31 on bare oxides and graphite were 18% off, which passes (rev-vdW-DF2 was 29% off, and misses). The 20 prefactors of desorption were 1.5 decades off, mostly too high, which only just passes, but is no better than guessing one value for all. The 16 free-energy barriers to a first reaction on metals were 26% off, mostly too low, which misses (rev-vdW-DF2 was 26% off, mostly too low, and misses). The 14 free-energy barriers to a layer's decomposition on metals were 51% off, mostly too high, which misses, and is no better than guessing one value for all (rev-vdW-DF2 was 50% off, and misses). The worst was four times too high, in a perfect layer that left its fragments no free site, and 3 more layers gave no value. The 10 chances that a precursor reacts at a collision were 4.2 decades off, too high in 8, which misses, and is no better than guessing one value for all (rev-vdW-DF2 was 4.0 decades off, too high in 8, and misses). About half of those references are our estimates from the dose that saturates a face, whereas the calculation is for its best site. The 12 chances that H₂ or CH₄ reacts at a collision with a metal were 1.6 decades off, too high in 12, which passes (rev-vdW-DF2 was 1.0 decades off, too high in 10, and passes). The 43 full layers' densities were 27% off, which misses. On metals the outcome was right for 42 of 43 molecules that react on heating, and 18 of 27 that leave whole, which misses. Another 5 of its slowest cases hadn't ended. No rate was checked for a precursor of Mo, Ru or Hf, on a native oxide, or for any precursor on a layer.", "Outside the rates, energies are electronic ones, extrapolated to no smearing, with no zero-point, thermal or entropy terms and no spin–orbit coupling. They hold for this slab and coverage, and the slab's size wasn't varied for this case.", "The layer is one small, perfect patch, and its neighbours' rearranging adds noise to every energy. A molecule beside a gap, a step or an earlier loss may go much sooner. One that has made further bonds to the face or to its neighbours, which this layer leaves out, may go much later.", "These are calculated steps on ideal slabs, and no forecast of whether or where a film grows, even where the methods agree. A rule that we built on such steps called 22 of 50 published cases of selective deposition rightly (44%), where always saying “no selectivity” gets 25."], "doubts": ["This is one patch of 1.2 nm² of one glass, whose sites differ from each other and from other patches'."], "binding": {"value": {"quantity": "adsorption energy, which is negative where it binds. With its sign turned it's the barrier to desorption, if none lies in the way of adsorption", "eV": {"r²SCAN+rVV10": -1.01, "HSE06-D3(BJ)": -0.88, "optB88-vdW": -0.95, "rev-vdW-DF2": -0.85, "ωB97M-V": -1.02}, "agreement": "The slab's 5 methods with dispersion agree on the sign, and span 0.17 eV, or 17% of r²SCAN+rVV10's value."}, "held_by": "1 bond between its O and the face's Hf and 2 hydrogen bonds between its H and the face's O", "shortest_distances_Å": {"its O to the face's Hf": 2.38, "its H to the face's O": 1.83}, "states": {"the surface alone": {"bonded_neighbours_Å": {"O68": "Hf84 2.03, Hf48 2.11, Hf64 2.17", "Hf71": "O99 1.98, O80 2.05, O56 2.06, O70 2.15, O61 2.20, O67 2.20"}, "bader_charges_e": {"O68": -1.35, "Hf71": 2.71}, "gap_eV": {"r²SCAN+rVV10": 4.37, "HSE06-D3(BJ)": 5.39}, "band_edges_from_the_vacuum_eV": {"r²SCAN+rVV10": {"highest_filled": -5.54, "lowest_empty": -1.16}, "HSE06-D3(BJ)": {"highest_filled": -6.22, "lowest_empty": -0.83}}, "dipole_e_Å": 0.61}, "the free molecule": {"bonded_neighbours_Å": {"O142": "H143 0.96, H144 0.96", "H143": "O142 0.96"}, "bader_charges_e": {"O142": -1.13, "H143": 0.57}, "homo_lumo_gap_eV": {"r²SCAN+rVV10": 7.22, "HSE06-D3(BJ)": 7.97}}, "the bound molecule": {"bonded_neighbours_Å": {"O68": "Hf84 2.07, Hf48 2.13, Hf64 2.23", "Hf71": "O99 1.97, O80 2.08, O56 2.13, O70 2.16, O67 2.23, O61 2.25, O142 2.38", "O142": "H144 0.97, H143 0.98, Hf71 2.38", "H143": "O142 0.98"}, "bader_charges_e": {"O68": -1.38, "Hf71": 2.75, "O142": -1.24, "H143": 0.64, "sum over the atoms from the gas": -0.01}, "gap_eV": {"r²SCAN+rVV10": 4.38, "HSE06-D3(BJ)": 5.42}, "dipole_e_Å": 0.59}}, "vibrations": {"method": "r²SCAN+rVV10, harmonic, with imaginary wavenumbers written as negative", "moving_atoms": "H2O2", "zero_point_energy_less_the_reactants_eV": 0.11, "wavenumbers_per_cm": [3711, 3371, 1640, 739, 624, 565, 458, 401, 354, 279, 214, 181]}, "positions_Å": "Hf48 3.39 7.98 12.18; O56 6.77 6.86 13.45; O61 8.27 4.71 14.84; Hf64 2.24 10.10 14.76; O67 7.95 8.77 14.90; O68 3.06 8.09 14.28; O70 5.81 5.29 15.90; Hf71 7.41 6.69 15.48; O80 9.48 6.86 15.57; Hf84 1.87 6.82 15.39; O99 7.39 6.88 17.45; O142 5.44 7.99 15.74; H143 4.69 7.97 15.10; H144 5.52 8.91 16.04"}, "reactions": [{"sort": "the group's replacement by the co-reactant", "equation": "C₃H₉OSi* + H₂O → C₃H₁₀OSi + OH*", "reacting_bonds": {"where_the_path's_search_began": "at a Hf atom bonded to six O, for the first molecule that was tried", "bonds_to_form": ["H143–O102", "O142–Hf55"], "bonds_to_break": ["O142–H143"], "bonds_free_to_break_or_stay": ["O102–Hf55"]}, "outcome": "One saddle was found on the path.", "values": [{"quantity": "barrier, from the bound molecule to the highest saddle", "eV": {"r²SCAN+rVV10": 1.08, "HSE06-D3(BJ)": 1.09, "optB88-vdW": 1.07, "rev-vdW-DF2": 0.99, "ωB97M-V": 1.17}, "agreement": "The slab's 5 methods with dispersion span 0.18 eV, or 17% of r²SCAN+rVV10's value."}, {"quantity": "energy of the highest saddle, from the reactants apart", "eV": {"r²SCAN+rVV10": 0.07, "HSE06-D3(BJ)": 0.2, "optB88-vdW": 0.12, "rev-vdW-DF2": 0.14, "ωB97M-V": 0.15}, "agreement": "The slab's 5 methods with dispersion agree on the sign, and span 0.13 eV, about a value near zero."}, {"quantity": "reaction energy with all the products on the surface, from the reactants apart", "eV": {"r²SCAN+rVV10": -0.19, "HSE06-D3(BJ)": -0.12, "optB88-vdW": -0.14, "rev-vdW-DF2": -0.17, "ωB97M-V": -0.1}, "agreement": "The slab's 5 methods with dispersion agree on the sign, and span 0.09 eV, or 47% of r²SCAN+rVV10's value."}, {"quantity": "reaction energy with the by-product in the gas, from the reactants apart", "eV": {"r²SCAN+rVV10": 0.47, "HSE06-D3(BJ)": 0.62, "optB88-vdW": 0.59, "rev-vdW-DF2": 0.45, "ωB97M-V": 0.55}, "agreement": "The slab's 5 methods with dispersion agree on the sign, and span 0.17 eV, or 36% of r²SCAN+rVV10's value."}, {"quantity": "desorption energy of the by-product, which includes the surface's relaxation afterwards, with no barrier searched for", "eV": {"r²SCAN+rVV10": 0.65, "HSE06-D3(BJ)": 0.74, "optB88-vdW": 0.74, "rev-vdW-DF2": 0.61, "ωB97M-V": 0.66}, "agreement": "The slab's 5 methods with dispersion agree on the sign, and span 0.13 eV, or 20% of r²SCAN+rVV10's value."}], "states": [{"state": "the path's start", "is": "a minimum", "energy_eV": -0.62, "lengths_Å": {"H143–O102": 2.34, "O142–Hf55": 2.21, "O142–H143": 0.96, "O102–Hf55": 2.03}}, {"state": "the saddle", "is": "a saddle", "energy_eV": 0.07, "lengths_Å": {"H143–O102": 1.13, "O142–Hf55": 2.08, "O142–H143": 1.27, "O102–Hf55": 2.43}, "angles_deg": {"O142–H143–O102": 148, "Hf55–O102–H143": 69, "H143–O142–Hf55": 82, "O102–Hf55–O142": 61}, "imaginary_wavenumber_per_cm": 270, "bonded_neighbours_Å": {"Hf55": "O81 2.05, O142 2.08, O70 2.13, O94 2.14, O72 2.17, O97 2.22, O102 2.43, H143 2.28", "O102": "H143 1.13, Si129 1.66, Hf55 2.43", "O142": "H144 0.99, Hf55 2.08", "H143": "O102 1.13, Hf55 2.28"}, "bader_charges_e": {"Hf55": 2.76, "O102": -1.53, "O142": -1.32, "H143": 0.64}, "gap_eV": {"r²SCAN+rVV10": 4.36, "HSE06-D3(BJ)": 5.35}, "dipole_e_Å": 0.61}, {"state": "the path's end", "is": "a minimum", "energy_eV": -0.19, "lengths_Å": {"H143–O102": 0.99, "O142–Hf55": 1.98, "O142–H143": 1.68, "O102–Hf55": 3.95}, "bonded_neighbours_Å": {"Hf55": "O142 1.98, O70 2.04, O81 2.06, O94 2.17, O72 2.17, O97 2.18", "O102": "H143 0.99, Si129 1.64", "O142": "H144 0.98, Hf55 1.98", "H143": "O102 0.99"}, "bader_charges_e": {"Hf55": 2.73, "O102": -1.51, "O142": -1.3, "H143": 0.64}, "gap_eV": {"r²SCAN+rVV10": 4.34, "HSE06-D3(BJ)": 5.42}, "dipole_e_Å": 0.31}, {"state": "the surface after the step", "is": "a minimum", "lengths_Å": {"O142–Hf55": 1.95}, "bonded_neighbours_Å": {"Hf55": "O142 1.95, O70 2.04, O81 2.09, O94 2.17, O72 2.18, O97 2.19", "O142": "H144 0.98, Hf55 1.95"}, "bader_charges_e": {"Hf55": 2.72, "O142": -1.28}, "gap_eV": {"r²SCAN+rVV10": 4.33, "HSE06-D3(BJ)": 5.36}, "band_edges_from_the_vacuum_eV": {"r²SCAN+rVV10": {"highest_filled": -5.63, "lowest_empty": -1.3}, "HSE06-D3(BJ)": {"highest_filled": -6.33, "lowest_empty": -0.97}}, "dipole_e_Å": 0.53}, {"state": "the leaving gas", "is": "a molecule of SiC₃H₁₀O", "lengths_Å": {"H143–O102": 0.96}, "bonded_neighbours_Å": {"O102": "H143 0.96, Si129 1.66", "H143": "O102 0.96"}, "bader_charges_e": {"O102": -1.43, "H143": 0.58}, "homo_lumo_gap_eV": {"r²SCAN+rVV10": 6.59, "HSE06-D3(BJ)": 6.97}}], "vibrations_at_its_top": {"method": "r²SCAN+rVV10, harmonic, with imaginary wavenumbers written as negative", "moving_atoms": "C3H12O3Si", "zero_point_energy_less_the_reactants_eV": 0.01, "wavenumbers_per_cm": [3868, 3135, 3128, 3100, 3099, 3097, 3094, 3082, 3023, 3015, 3008, 1737, 1467, 1460, 1454, 1447, 1444, 1440, 1274, 1266, 1266, 1262, 1017, 1008, 923, 850, 848, 820, 760, 753, 740, 682, 674, 661, 655, 620, 594, 512, 381, 359, 328, 281, 267, 224, 214, 196, 178, 173, 156, 148, 134, 126, 103, 78, 66, 41, -247]}, "positions_Å": {"the saddle": "Hf55 4.09 4.95 17.13; O102 3.61 5.15 19.50; Si129 3.21 5.91 20.91; C130 2.26 7.50 20.59; H131 2.87 8.21 20.01; H132 1.31 7.35 20.07; H133 2.03 7.99 21.54; C134 2.21 4.80 22.04; H135 1.27 4.47 21.59; H136 1.98 5.34 22.96; H137 2.79 3.91 22.31; C138 4.80 6.35 21.78; H139 5.37 5.44 22.02; H140 4.61 6.88 22.71; H141 5.44 6.97 21.15; O142 5.63 5.46 18.43; H143 4.69 5.40 19.28; H144 6.31 6.14 18.18", "the surface after the step": "Hf55 4.19 4.87 16.91; O70 5.78 5.47 15.79; O72 5.11 2.96 17.40; O81 3.20 5.23 15.10; O94 2.90 6.59 17.22; O97 2.52 3.49 17.17; O142 5.07 5.59 18.50; H144 5.85 6.17 18.36"}}, {"sort": "the group's removal with the co-reactant", "equation": "C₃H₉Si* + H₂O → C₃H₁₀OSi + H*", "reacting_bonds": {"where_the_path's_search_began": "with its hydrogen going to an O atom bonded to one Hf and one Si, for the first molecule that was tried", "bonds_to_form": ["Si129–O142", "H143–O102"], "bonds_to_break": ["O142–H143", "Si129–O102"]}, "outcome": "One saddle was found on the path.", "values": [{"quantity": "barrier, from the bound molecule to the highest saddle", "eV": {"r²SCAN+rVV10": 2.12, "HSE06-D3(BJ)": 2.09, "optB88-vdW": 2.12, "rev-vdW-DF2": 2.04, "ωB97M-V": 2.18}, "agreement": "The slab's 5 methods with dispersion span 0.14 eV, or 7% of r²SCAN+rVV10's value."}, {"quantity": "energy of the highest saddle, from the reactants apart", "eV": {"r²SCAN+rVV10": 1.11, "HSE06-D3(BJ)": 1.21, "optB88-vdW": 1.17, "rev-vdW-DF2": 1.18, "ωB97M-V": 1.16}, "agreement": "The slab's 5 methods with dispersion agree on the sign, and span 0.10 eV, or 9% of r²SCAN+rVV10's value."}, {"quantity": "reaction energy with all the products on the surface, from the reactants apart", "eV": {"r²SCAN+rVV10": -0.37, "HSE06-D3(BJ)": -0.29, "optB88-vdW": -0.35, "rev-vdW-DF2": -0.26, "ωB97M-V": -0.34}, "agreement": "The slab's 5 methods with dispersion agree on the sign, and span 0.11 eV, or 30% of r²SCAN+rVV10's value."}, {"quantity": "reaction energy with the by-product in the gas, from the reactants apart", "eV": {"r²SCAN+rVV10": 0.43, "HSE06-D3(BJ)": 0.58, "optB88-vdW": 0.55, "rev-vdW-DF2": 0.4, "ωB97M-V": 0.51}, "agreement": "The slab's 5 methods with dispersion agree on the sign, and span 0.18 eV, or 42% of r²SCAN+rVV10's value."}, {"quantity": "desorption energy of the by-product, which includes the surface's relaxation afterwards, with no barrier searched for", "eV": {"r²SCAN+rVV10": 0.8, "HSE06-D3(BJ)": 0.87, "optB88-vdW": 0.9, "rev-vdW-DF2": 0.67, "ωB97M-V": 0.85}, "agreement": "The slab's 5 methods with dispersion agree on the sign, and span 0.23 eV, or 29% of r²SCAN+rVV10's value."}], "states": [{"state": "the saddle", "is": "a saddle", "energy_eV": 1.11, "lengths_Å": {"Si129–O142": 2.01, "H143–O102": 1.01, "O142–H143": 1.55, "Si129–O102": 1.82}, "angles_deg": {"H143–O142–Si129": 69, "O102–Si129–O142": 73, "O142–H143–O102": 124, "Si129–O102–H143": 88}, "imaginary_wavenumber_per_cm": 175, "bonded_neighbours_Å": {"O102": "H143 1.01, Si129 1.82, Hf55 2.15", "Si129": "O102 1.82, O142 2.01, C138 1.88, C134 1.88, C130 1.92", "O142": "H144 0.96, Si129 2.01", "H143": "O102 1.01"}, "bader_charges_e": {"O102": -1.43, "Si129": 3.04, "O142": -1.34, "H143": 0.63}, "gap_eV": {"r²SCAN+rVV10": 4.17, "HSE06-D3(BJ)": 5.2}, "dipole_e_Å": 0.17, "other_bonds_since_the_reactants": "O51–Hf55 formed"}, {"state": "the path's end", "is": "a minimum", "energy_eV": -0.37, "lengths_Å": {"Si129–O142": 1.67, "H143–O102": 0.97, "O142–H143": 1.85, "Si129–O102": 3.74}, "bonded_neighbours_Å": {"O102": "H143 0.97, Hf55 2.00", "Si129": "O142 1.67, C130 1.85, C134 1.87, C138 1.87", "O142": "H144 0.96, Si129 1.67", "H143": "O102 0.97"}, "bader_charges_e": {"O102": -1.3, "Si129": 3.04, "O142": -1.43, "H143": 0.62}, "gap_eV": {"r²SCAN+rVV10": 4.36, "HSE06-D3(BJ)": 5.42}, "dipole_e_Å": 0.59}, {"state": "the surface after the step", "is": "a minimum", "lengths_Å": {"H143–O102": 0.96}, "bonded_neighbours_Å": {"O102": "H143 0.96, Hf55 2.02", "H143": "O102 0.96"}, "bader_charges_e": {"O102": -1.26, "H143": 0.56}, "gap_eV": {"r²SCAN+rVV10": 4.36, "HSE06-D3(BJ)": 5.33}, "band_edges_from_the_vacuum_eV": {"r²SCAN+rVV10": {"highest_filled": -5.57, "lowest_empty": -1.22}, "HSE06-D3(BJ)": {"highest_filled": -6.26, "lowest_empty": -0.93}}, "dipole_e_Å": 0.58}]}], "rates": {"about": "Rates are by transition-state theory, from each named method's energies on r²SCAN+rVV10's structures, with a value for each temperature. The spread is the range of the methods' logarithms. rev-vdW-DF2 and optB88-vdW are close kin, so their agreement shows little. Gases are ideal, with their translation, rigid rotation, symmetry number and spin. Calculated vibrations are r²SCAN+rVV10's harmonic ones, of the whole molecule and of the surface's light atoms that it engages. A small imaginary one counts as real, and any under 50 cm⁻¹ is raised to that. Estimated vibrations come from a rule of ours, which turns a gas's rigid motions into soft vibrations and is fitted to calculated ones, so their prefactors are only typical ones. On 919 calculated states, most of them outside that fit, it misses the free energy's thermal part by 12% on average (about 13-fold in a rate at 280 °C), and by far more with bulky ligands, so it's shifted to match a like calculated state where there is one. Every site is taken to cover 0.2 nm², to match the calculated one, to ignore its neighbours and to trap each molecule that strikes it while it's empty. Desorption follows from that by detailed balance. “At once” marks a constant over kT/h, about 10¹³ s⁻¹, where this theory fails and no spread is given. A reaction's rate is how fast an unreacted site is converted for good, if that were its only reaction. A layer's group that leaves as a molecule counts as lost only once it's in the gas. The rate includes the wait for a molecule, so it can't exceed the collisions, and methods that all reach that limit may still differ on the barrier. Tunnelling, other conformers and a weakly bound molecule's free gliding are left out, so the spread isn't the whole error. These are single steps on an ideal face, and not rates of growth.", "celsius": [150, 250, 350, 450], "gas_pressure_Pa": 10, "log10_collisions_with_a_site_per_second": [4.8, 4.7, 4.7, 4.7], "the_whole_molecule": {"vibrations": "calculated", "entropy_of_adsorption_J_per_mol_K_at_250_C_and_1_bar": -153, "desorption": {"log10_prefactor_per_second_at_250_C": 16.5, "arrhenius_activation_energy_eV_at_250_C": {"r²SCAN+rVV10": 0.91, "rev-vdW-DF2": 0.75, "optB88-vdW": 0.84, "HSE06-D3(BJ)": 0.78, "ωB97M-V": 0.92}, "log10_rate_constant_per_second": {"r²SCAN+rVV10": [5.7, 7.8, 9.2, 10.2], "rev-vdW-DF2": [7.6, 9.3, 10.5, 11.3], "optB88-vdW": [6.5, 8.4, 9.7, 10.6], "HSE06-D3(BJ)": [7.3, 9.1, 10.2, 11.1], "ωB97M-V": [5.6, 7.7, 9.1, 10.1], "spread": [2.0, 1.6, 1.4, 1.2]}}, "log10_share_of_sites_taken_if_it_did_not_react": {"r²SCAN+rVV10": [-1.0, -3.0, -4.5, -5.5], "rev-vdW-DF2": [-2.8, -4.6, -5.8, -6.6], "optB88-vdW": [-1.7, -3.7, -5.0, -5.9], "HSE06-D3(BJ)": [-2.5, -4.3, -5.6, -6.4], "ωB97M-V": [-0.9, -3.0, -4.4, -5.4], "spread": [1.9, 1.6, 1.4, 1.2]}}, "reactions": [{"equation": "C₃H₉OSi* + H₂O → C₃H₁₀OSi + OH*", "vibrations": "calculated", "over_its_transition_state_from_the_bound_molecule": {"log10_prefactor_per_second_at_250_C": 12.4, "arrhenius_activation_energy_eV_at_250_C": {"r²SCAN+rVV10": 0.97, "rev-vdW-DF2": 0.88, "optB88-vdW": 0.96, "HSE06-D3(BJ)": 0.97, "ωB97M-V": 1.06}, "log10_rate_constant_per_second": {"r²SCAN+rVV10": [0.8, 3.0, 4.5, 5.6], "rev-vdW-DF2": [1.9, 3.9, 5.3, 6.3], "optB88-vdW": [1.0, 3.2, 4.6, 5.7], "HSE06-D3(BJ)": [0.8, 3.0, 4.5, 5.6], "ωB97M-V": [-0.2, 2.2, 3.8, 5.0], "spread": [2.1, 1.7, 1.5, 1.3]}}, "log10_reverse_rate_constant_per_second": {"r²SCAN+rVV10": [9.2, 9.6, 9.8, 10.0], "rev-vdW-DF2": [8.6, 9.1, 9.4, 9.7], "optB88-vdW": [9.1, 9.5, 9.8, 10.0], "HSE06-D3(BJ)": [8.3, 8.9, 9.3, 9.5], "ωB97M-V": [9.2, 9.6, 9.9, 10.1], "spread": [0.9, 0.7, 0.6, 0.6]}, "desorption_of_its_by_product": {"log10_prefactor_per_second_at_250_C": 17.2, "arrhenius_activation_energy_eV_at_250_C": {"r²SCAN+rVV10": 0.55, "rev-vdW-DF2": 0.51, "optB88-vdW": 0.64, "HSE06-D3(BJ)": 0.64, "ωB97M-V": 0.55}, "log10_rate_constant_per_second": {"r²SCAN+rVV10": [10.6, 11.9, 12.7, "at once"], "rev-vdW-DF2": [11.1, 12.3, 13.1, "at once"], "optB88-vdW": [9.6, 11.1, 12.1, 12.7], "HSE06-D3(BJ)": [9.6, 11.1, 12.1, 12.7], "ωB97M-V": [10.6, 11.9, 12.7, "at once"], "spread": [1.5, 1.2, 1.0, null]}}, "log10_chance_that_a_colliding_molecule_reacts_before_it_leaves": {"r²SCAN+rVV10": [-4.9, -4.7, -4.6, -4.5], "rev-vdW-DF2": [-5.7, -5.4, -5.2, -5.0], "optB88-vdW": [-5.6, -5.2, -5.0, -4.9], "HSE06-D3(BJ)": [-6.5, -6.1, -5.7, -5.5], "ωB97M-V": [-5.8, -5.5, -5.3, -5.1], "spread": [1.6, 1.4, 1.1, 1.0]}, "log10_rate_per_site_per_second_if_it_were_the_only_reaction": {"r²SCAN+rVV10": [-0.2, 0.0, 0.1, 0.1], "rev-vdW-DF2": [-0.9, -0.7, -0.5, -0.4], "optB88-vdW": [-0.8, -0.5, -0.4, -0.2], "HSE06-D3(BJ)": [-1.7, -1.3, -1.0, -0.8], "ωB97M-V": [-1.1, -0.8, -0.6, -0.4], "spread": [1.5, 1.3, 1.1, 0.9]}}, {"equation": "C₃H₉Si* + H₂O → C₃H₁₀OSi + H*", "vibrations": "calculated and estimated", "over_its_transition_state_from_the_bound_molecule": {"log10_prefactor_per_second_at_250_C": 12.4, "log10_rate_constant_per_second": {"r²SCAN+rVV10": [-12.2, -7.5, -4.3, -2.0], "rev-vdW-DF2": [-11.2, -6.7, -3.6, -1.4], "optB88-vdW": [-12.2, -7.5, -4.3, -2.0], "HSE06-D3(BJ)": [-11.8, -7.2, -4.0, -1.8], "ωB97M-V": [-12.9, -8.1, -4.8, -2.4], "spread": [1.7, 1.4, 1.2, 1.0]}}, "log10_rate_per_site_per_second_if_it_were_the_only_reaction": {"r²SCAN+rVV10": [-13.1, -10.5, -8.8, -7.5], "rev-vdW-DF2": [-14.0, -11.3, -9.4, -8.0], "optB88-vdW": [-13.9, -11.1, -9.3, -7.9], "HSE06-D3(BJ)": [-14.3, -11.5, -9.6, -8.2], "ωB97M-V": [-13.8, -11.0, -9.2, -7.9], "spread": [1.2, 1.0, 0.8, 0.7]}}]}, "run_times": ["r²SCAN+rVV10 relaxation, with the learned potential PET-MAD choosing the steps, 11 runs (129 to 144 atoms): 85 to 162 s each on 16 vCPUs (AMD EPYC).", "r²SCAN+rVV10 single point, with a search for lower electronic states, 17 runs (129 to 144 atoms): 133 to 261 s each on 16 vCPUs (AMD EPYC, Intel Xeon).", "r²SCAN+rVV10 relaxation of a molecule in the DFT code, with the learned potential PET-MAD choosing the steps, 3 runs (3 to 15 atoms): 14 to 45 s each on 8 vCPUs (AMD EPYC).", "r²SCAN+rVV10 single point of a molecule in the DFT code, with a search for lower electronic states, 3 runs (3 to 15 atoms): 15 to 44 s each on 8 vCPUs (AMD EPYC, Intel Xeon).", "search for the step's paths with the learned potential PET-MAD and D3(BJ), 2 runs (144 atoms): 4,009 to 7,671 s each on 32 vCPUs (AMD EPYC).", "r²SCAN+rVV10 search for saddles and their ends in the DFT code, with the learned potential PET-MAD choosing the steps, 2 runs (144 atoms): 1,251 to 2,380 s each on 16 vCPUs (AMD EPYC, Intel Xeon).", "anneals by molecular dynamics, and relaxations with a learned potential, and not DFT, 2 runs (129 atoms): 61 to 91 s each on one shared H100.", "rev-vdW-DF2 single point of a molecule in the DFT code, with a search for lower electronic states, 3 runs (3 to 15 atoms): 9 to 44 s each on 8 vCPUs (AMD EPYC, Intel Xeon).", "optB88-vdW single point of a molecule in the DFT code, with a search for lower electronic states, 3 runs (3 to 15 atoms): 16 to 38 s each on 8 vCPUs (AMD EPYC).", "HSE06-D3(BJ) single point of a molecule in the DFT code, with a search for lower electronic states, 3 runs (3 to 15 atoms): 10 to 55 s each on 8 vCPUs (AMD EPYC, Intel Xeon).", "ωB97M-V single point of a molecule in the DFT code, with a search for lower electronic states, 3 runs (3 to 15 atoms): 44 to 144 s each on 8 vCPUs (AMD EPYC, Intel Xeon).", "rev-vdW-DF2 single point, with a search for lower electronic states (141 atoms): 76 s on 16 vCPUs (AMD EPYC).", "optB88-vdW single point, with a search for lower electronic states (141 atoms): 83 s on 16 vCPUs (AMD EPYC).", "HSE06-D3(BJ) single point, with a search for lower electronic states (141 atoms): 30 s on one H200.", "ωB97M-V single point, with a search for lower electronic states (141 atoms): 45 s on one H200.", "rev-vdW-DF2 single points on 4 structures in the DFT code, with a search for lower electronic states, 2 runs (144 atoms): 304 to 728 s each on 16 vCPUs (AMD EPYC, Intel Xeon).", "optB88-vdW single points on 4 structures in the DFT code, with a search for lower electronic states, 2 runs (144 atoms): 360 to 396 s each on 16 vCPUs (AMD EPYC).", "HSE06-D3(BJ) single points on 4 structures in the DFT code, with a search for lower electronic states, 2 runs (144 atoms): 79 to 100 s each on one H200.", "ωB97M-V single points on 4 structures in the DFT code, with a search for lower electronic states, 2 runs (144 atoms): 183 to 191 s each on one H200.", "r²SCAN+rVV10 force constants by finite differences in the DFT code, 9 runs (129 to 144 atoms): 178 to 1,267 s each on 16 vCPUs (AMD EPYC).", "r²SCAN+rVV10 force constants by finite differences in the DFT code, 2 runs (3 to 15 atoms): 57 to 628 s each on 8 vCPUs (AMD EPYC)."]}